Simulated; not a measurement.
{"formula": "PbTiO3", "space_group": "Pm-3m", "property": "elastic stiffness", "method": {"name": "r²SCAN, from the stresses under strains of about 1% with the atoms relaxed, at 0 K", "program": "dft", "known_error": "In our tests of r²SCAN on semiconductors and insulators without moments, the bulk modulus was typically 6% from the measured one (167 crystals), and the shear modulus 4%, mostly too high (57)."}, "notes": ["The constants are the independent ones, in Voigt's notation.", "The first three moduli are a polycrystal's, as Hill's means of Reuss's and Voigt's bounds, and they give the sound speeds and the Debye temperature. The hydrostatic bulk modulus is a single crystal's, in the limit of zero pressure. The minimum conductivity is Cahill's estimate of what vibrations alone would carry in the same solid fully disordered, at high temperature, and isn't the crystal's.", "An elastically stable crystal can still have unstable vibrations.", "The values leave out spin–orbit coupling.", "The remaining notes are on the crystal's structure and ground state.", "A real form can lie above another if it is made at high pressure or temperature. DFT can also misrank two forms, as r²SCAN puts rutile above anatase, and hcp Co above bcc.", "The gap in r²SCAN is typically 20 to 30% too narrow, by our tests."], "caution": "The crystal's structure or ground state is in some doubt; see the notes after the results.", "structure": {"cell": {"a": 3.935}, "sites": [["Pb", "1a", 0, 0, 0], ["Ti", "1b", 0.5, 0.5, 0.5], ["O", "3c", 0, 0.5, 0.5]], "relaxed_in": "r²SCAN", "starting_structure": "a measured one from the Crystallography Open Database"}, "values": {"bulk_modulus_GPa": 193, "shear_modulus_GPa": 103, "young_modulus_GPa": 263, "poisson_ratio": 0.27, "elastically_stable": true, "elastic_constants_GPa": {"C11": 320, "C12": 129, "C44": 109}, "density_g_per_cm3": 8.26, "hydrostatic_bulk_modulus_GPa": 193, "bulk_modulus_bounds_GPa": [193, 193], "shear_modulus_bounds_GPa": [103, 103], "universal_anisotropy_index": 0.02, "bulk_over_shear_modulus": 1.87, "young_moduli_along_x_y_z_GPa": [246, 246, 246], "linear_compressibilities_along_x_y_z_per_TPa": [1.73, 1.73, 1.73], "longitudinal_sound_speed_km_per_s": 6.33, "transverse_sound_speed_km_per_s": 3.54, "mean_sound_speed_km_per_s": 3.94, "debye_temperature_K": 509, "minimum_lattice_thermal_conductivity_W_per_m_K": 1.4}, "measured": ["Measured: C11 234 GPa (cubic paraelectric, 783 K).", "Measured: C44 62 GPa (cubic paraelectric, 783 K).", "Measured on TiPbO3 (P4mm): Debye temperature 337 K (polycrystal, calorimetric, specific heat).", "Measured on PbTiO3 (phase not stated): Poisson's ratio 0.2 (approximate, ceramic with PbTiO3 main phase).", "Measured on PbTiO3 (tetragonal perovskite, P4mm): Poisson's ratio 0.2.", "Measured on PbTiO3 (P4mm): Young's modulus 81 GPa (298 K).", "Measured on PbTiO3 (tetragonal perovskite, P4mm): bulk modulus 85.7 GPa (X-ray diffraction).", "Measured on PbTiO3 (tetragonal perovskite, P4mm): bulk modulus 88 GPa (single crystal, Brillouin light scattering).", "Measured on PbTiO3 (macedonite, tetragonal, P4mm): density 7.82 g/cm³ (natural mineral).", "Measured on PbTiO3 (P4mm): density 7.9 g/cm³ (single crystal).", "Measured on PbTiO3 (perovskite, P4mm): density 8.014 g/cm³ (from unit-cell volume)."], "ground_state": {"method": "r²SCAN", "program": "dft", "energy_above_hull_meV_per_atom": 30, "magnetic_order": "none"}, "notes_on_the_results": {"notes": ["The remaining notes are on the crystal's structure and ground state.", "The crystal lies 30 meV per atom above another structure of this formula, a measured one (COD 2107521) in space group P4mm."]}, "run_times": {"this_property": ["r²SCAN relaxation in a fixed cell for the elastic constants, 2 runs (5 atoms, 500 k-points, 1 step): 7 to 8 s each on 4 vCPUs (Intel Xeon)."]}}